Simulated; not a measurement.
{"formula": "LaZnAl3", "space_group": "I-4m2", "property": "electric field gradients and quadrupole couplings", "method": {"name": "r²SCAN", "program": "dft", "known_error": "In our tests on 74 crystals, 83 quadrupole couplings of various elements lay typically 10% from the measured ones, and within 25% four times in five, though small ones can be far off."}, "notes": ["The gradients are for atoms at rest. Vzz is the tensor's principal value of largest size. A coupling is the size of eQVzz/h, for the isotope's tabulated quadrupole moment Q (Stone, IAEA, INDC(NDS)-0833, 2021). A site's number counts its element's sites in the structure's order."], "caution": "Some of these results are doubtful; see the notes after them.", "structure": {"cell": {"a": 4.349, "c": 10.922}, "sites": [["La", "2a", 0, 0, 0], ["Zn", "2c", 0, 0.5, 0.25], ["Al", "2d", 0, 0.5, 0.75], ["Al", "4e", 0, 0, 0.3828]], "relaxed_in": "r²SCAN", "starting_structure": "a calculated one from the Alexandria database"}, "values": {"sites": {"La": {"Vzz_1e21_V_per_m2": 4.47, "asymmetry": 0.0, "isotope": "139La", "quadrupole_coupling_size_MHz": 22.3, "highest_NQR_line_MHz": 4.77}, "Zn": {"Vzz_1e21_V_per_m2": -3.73, "asymmetry": 0.0, "isotope": "67Zn", "quadrupole_coupling_size_MHz": 11.0, "highest_NQR_line_MHz": 3.3}, "Al1": {"Vzz_1e21_V_per_m2": -2.01, "asymmetry": 0.0, "Vzz_axis": "along c", "isotope": "27Al", "quadrupole_coupling_size_MHz": 7.13, "highest_NQR_line_MHz": 2.14}, "Al2": {"Vzz_1e21_V_per_m2": -0.22, "asymmetry": 0.92, "Vzz_axis": "at right angles to c", "isotope": "27Al", "quadrupole_coupling_size_MHz": 0.779, "highest_NQR_line_MHz": 0.209}}}, "ground_state": {"method": "r²SCAN", "program": "dft", "energy_above_hull_meV_per_atom": 43, "magnetic_order": "none"}, "notes_on_the_results": {"notes": ["By Löwdin's projections, Al1's p orbital along the axis of Vzz holds 0.83 electrons, and the two across it 0.78 each on average; Al2's p orbital along the axis of Vzz holds 0.78 electrons, and the two across it 0.88 each on average. These counts move charge from anions to cations, so they compare only between sites with like neighbours, and to about 0.03 electron. In our tests an imbalance of under 0.2 electron followed the gradient poorly.", "At La and Zn, a coarser mesh of k-points may change the gradient by up to a quarter, or by 0.04 × 10²¹ V/m² where it is small.", "Where the asymmetry is near 1, Vzz's sign and axis say little.", "The remaining notes are on the crystal's structure and ground state.", "The crystal lies 43 meV per atom above another structure of this formula, one from Alexandria in space group I4mm."]}, "run_times": {"this_property": ["r²SCAN single point with electric field gradients, 2 runs (5 atoms): 21 s (1,944 k-points) and 33 s (4,000 k-points) on 4 vCPUs (Intel Xeon).", "r²SCAN single point (5 atoms, 864 k-points): 13 s on 4 vCPUs (Intel Xeon).", "Together these used 4.5 vCPU-minutes."]}}